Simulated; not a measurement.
{"formula": "KBiP2S7", "space_group": "P2_1/c", "property": "band gap under pressure", "method": {"name": "r²SCAN+rVV10, from cells of slightly less and more volume with the shape and atoms relaxed, at 0 K", "program": "dft", "known_error": "In our tests of r²SCAN on nine mostly stiff crystals without moments, the gap's dE/d ln V was on average 1.0 eV from the measured one and its dE/dP 7 meV per GPa, though a soft crystal's error per GPa can be many times that."}, "notes": ["The slopes leave out spin–orbit coupling, which can change them.", "The remaining notes are on the crystal's structure and ground state.", "Without spin–orbit coupling, the gap in r²SCAN+rVV10 of a compound of Pb, Bi or Po can be far wider than the real one, as it is in PbTe and Bi₂Te₃.", "With spin–orbit coupling a gap in r²SCAN+rVV10 is usually too narrow, so it needn't be nearer the real one than the gap without."], "caution": "Some of these results are doubtful; see the notes after them.", "structure": {"cell": {"a": 9.507, "b": 12.283, "c": 9.115, "beta": 90.35}, "sites": [["K", "4e", 0.1151, 0.1911, 0.1267], ["Bi", "4e", 0.3426, 0.639, 0.6204], ["P", "4e", 0.2203, 0.6028, 0.9805], ["P", "4e", 0.319, 0.0372, 0.8008], ["S", "4e", 0.1149, 0.7072, 0.1113], ["S", "4e", 0.1218, 0.5532, 0.7943], ["S", "4e", 0.1651, 0.5295, 0.4263], ["S", "4e", 0.2477, 0.0523, 0.5799], ["S", "4e", 0.3469, 0.1955, 0.8509], ["S", "4e", 0.4067, 0.6728, 0.9293], ["S", "4e", 0.4956, 0.5549, 0.3135]], "relaxed_in": "r²SCAN+rVV10", "starting_structure": "a calculated one from the Materials Project"}, "values": {"gap_slope_with_pressure_meV_per_GPa": 8.9, "gap_slope_with_log_volume_eV": -0.22, "least_direct_gap_slope_with_log_volume_eV": 0.22, "hydrostatic_bulk_modulus_GPa": 24.6}, "ground_state": {"method": "r²SCAN+rVV10", "program": "dft", "energy_above_hull_meV_per_atom": 0, "band_gap_eV": 2.66, "band_gap_with_spin_orbit_eV": 2.01, "magnetic_order": "none"}, "notes_on_the_results": {"notes": ["With 2% less and more volume (steps of 0.02 in ln V), and the shape and atoms relaxed, the pressure changes by +0.53 and −0.45 GPa, which is a bulk modulus of 24.6 GPa. Each 1% of volume changes a by 0.32%, b by 0.45% and c by 0.23%, and the angles too.", "The r²SCAN+rVV10 gap changes by +4 meV when squeezed and by −5 meV when stretched, so dE/d ln V is −0.22 eV and dE/dP is 8.9 meV per GPa.", "The least direct gap changes by −5 meV when squeezed and by +3 meV when stretched, so its dE/d ln V is 0.22 eV and its dE/dP is −8.9 meV per GPa.", "A slope of under 1 eV in the volume is within the method's error, so even its sign is unsure.", "The remaining notes are on the crystal's structure and ground state.", "The ground state's band edges weren't searched for again with spin–orbit coupling, so its gap with that may be too wide."]}, "run_times": {"this_property": ["r²SCAN+rVV10 relaxation in a fixed cell, 7 runs (44 atoms, 36 k-points): from 34 s (5 steps) to 1.7 min (8 steps) on 16 vCPUs (AMD EPYC), summing to 7.4 min.", "r²SCAN+rVV10 single point with band energies, 3 runs (44 atoms, bands at 27 k-points): from 20 s (8 k-points) to 26 s (12 k-points) on 16 vCPUs, summing to 69 s.", "Together these used 2.3 vCPU-hours."]}}